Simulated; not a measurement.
{"material": "amorphous SiO₂/largely crystalline HfO₂ with an oxide layer of 50% Al and 50% Ca", "family": "dipole layers between amorphous silica and largely crystalline hafnia", "design": {"dopant": "Ca", "codopant": "Al", "share": 50}, "added_cations_1e14_per_cm2": {"Al": 3.63, "Ca": 3.63}, "method": "Learned potentials made this structure. NEP89 quenched the two films, and PET-MAD relaxed them, and then, with every mass set to 25 u, melted the middle of the stack at 5000 K, held it at 3200 K for 4.5 ps, cooled it to 1400 K in 9 ps and then to 100 K, and relaxed it. r²SCAN at 500 eV (PAW, Γ point, dipole correction) then relaxed it for up to 12 steps, towards 0.12 eV/Å. Atoms tagged 0 stayed where the potentials put them, and those tagged 2 moved as one body. The undoped stacks' and crystalline oxides' values were calculated beforehand in the DFT code, with the same PAW files. A threshold shift is the vacuum step of a blank, which is the same stack with a layer of HfO₂, less this stack's.", "check_against_measurements": "This method missed its check: for six elements, differences between mean shifts were 0.32 V off, where 0.25 was allowed and predicting no change gives 0.44. That supports a large change's direction, and not its size. The other quantities are unchecked. Measured with Al alone, in other stacks: +40 mV for each 10¹⁴/cm² (Suarez-Segovia et al., IEEE Electron Device Letters), and +0.12 V for 0.56 nm of its oxide (Zheng et al., IEEE Transactions on Electron Devices, 2022). No measured shift was compared for Ca.", "limits": "There is no silicon channel, gate metal or fixed charge, and the layer was put at the interface by hand. The potentials have no explicit long-range electrostatics. PET-MAD's energies favour large dipoles more than r²SCAN's do, so it probably exaggerates differences between layers. The slab's free faces can set its gap. The melt's height is fixed by an assumed volume for each oxide, which the added thickness mostly repeats.", "note": "This is one small glass. Its step scatters from glass to glass by 0.6 to 1.2 V, depending on the layer, so only the mean of many is a prediction. A state's shares are as the DFT code divides it among the atoms, and another division would give other shares.", "zero_of_the_shifts": "The blank only adds HfO₂ to HfO₂, which should shift nothing, yet its vacuum step lies 0.26 ± 0.05 V from that of the stack with no layer, for an unknown cause. So the zero of these shifts is unsure by about that much, and those from the blank were mostly more negative than the measured ones.", "threshold_shift_of_all_cells_V": {"mean": -0.407, "standard_error": 0.08, "cells": 128, "mean_from_the_stack_with_no_layer": -0.143}, "r2SCAN": {"vacuum_step_hafnia_less_silica_eV": -0.894, "slab_gap_eV": 4.235, "highest_filled_state_shares": {"O": 0.95, "Si": 0.0, "Hf": 0.04, "Al": 0.0, "Ca": 0.01}, "lowest_empty_state_shares": {"O": 0.47, "Si": 0.03, "Hf": 0.4, "Al": 0.02, "Ca": 0.09}, "threshold_shift_V": -1.05, "largest_force_left_eV_per_angstrom": 0.071, "dopants": {"Al": {"effective_coordination_number": 4.14, "oxygen_bond_angstrom": 1.793, "share_of_its_oxygens_on_Si": 0.43, "share_of_its_oxygens_on_Hf": 0.43}, "Ca": {"effective_coordination_number": 4.75, "oxygen_bond_angstrom": 2.337, "share_of_its_oxygens_on_Si": 0.52, "share_of_its_oxygens_on_Hf": 0.43}}, "Si_O_Si_bridges": 42, "oxygens_on_one_Si": 12, "O_O_bonds": 0}, "structure_from_the_learned_potentials": {"cell_angstrom": [10.5, 10.5, 29.0], "elements": "O O O O O Si Si O Si Si Si Si O O O O O O Si O O O Si O Si Si O Si Si O O O O O O Si O O O O Si O O O O Si Si Si O O O Si Si Si O O O O O O O Si O O O Si O O Si Si O O Hf Hf O Hf Hf O Hf O O O O O Hf O O O O Hf O O Hf Hf Hf Hf Hf O Hf O O Hf Hf O O O O O O O O Hf O O Hf O Hf O O O O O Hf O O Hf O O O O O Hf O O O O Hf O Hf O O O Hf O O O Al O Ca Ca Al O O O O Ca O O Ca Al Al O", "tags": "111000101010110100111100010011000101110011101011010100111101110001110000212121122211121111122121111122212111222222222221211111122122211121121222111111111111111111", "positions_angstrom": [[7.312, 0.451, 10.094], [1.411, 7.702, 10.109], [7.543, 8.773, 14.93], [3.056, 2.138, 5.526], [9.836, 2.84, 7.819], [6.588, 8.017, 8.775], [0.334, 6.307, 13.137], [6.633, 6.939, 7.571], [2.847, 8.25, 9.608], [5.746, 5.693, 7.083], [6.466, 3.621, 12.566], [9.728, 3.36, 6.264], [9.749, 9.98, 10.644], [2.532, 2.359, 13.456], [7.892, 8.933, 8.621], [4.627, 2.768, 15.087], [4.562, 0.267, 6.693], [6.863, 2.815, 7.759], [6.073, 6.501, 11.596], [10.414, 6.101, 11.508], [6.724, 4.992, 11.716], [6.45, 7.244, 10.2], [1.737, 2.535, 6.36], [1.404, 1.349, 7.436], [3.181, 6.99, 6.939], [0.977, 6.123, 10.272], [0.522, 5.616, 8.768], [4.098, 9.515, 7.56], [6.426, 7.718, 14.405], [2.072, 0.088, 11.008], [2.936, 9.624, 8.711], [5.341, 8.984, 8.449], [10.031, 4.957, 6.389], [0.302, 0.946, 12.644], [1.696, 6.51, 6.538], [0.488, 0.497, 11.082], [3.726, 8.663, 10.934], [4.471, 6.261, 11.734], [3.284, 7.019, 8.573], [5.412, 4.876, 8.445], [3.845, 3.184, 13.73], [0.405, 1.707, 9.978], [3.45, 4.777, 13.568], [1.871, 3.975, 7.128], [7.091, 3.738, 14.045], [6.883, 3.196, 6.164], [7.597, 5.699, 16.386], [3.057, 5.684, 12.227], [3.531, 8.483, 6.437], [9.156, 5.542, 16.135], [0.426, 2.668, 5.404], [3.537, 10.132, 11.63], [5.512, 3.273, 8.559], [0.095, 1.511, 8.391], [10.287, 7.55, 13.936], [0.045, 4.875, 13.869], [2.253, 5.227, 10.878], [3.164, 10.196, 13.22], [6.562, 4.777, 6.034], [4.94, 0.474, 11.375], [7.178, 2.273, 11.888], [8.592, 10.156, 9.456], [9.449, 0.382, 8.293], [4.343, 6.039, 6.359], [8.344, 2.953, 5.556], [6.221, 1.376, 10.855], [5.563, 2.574, 9.983], [6.576, 7.454, 12.796], [0.892, 5.282, 7.229], [4.426, 1.811, 6.317], [4.299, 2.592, 7.74], [5.72, 2.302, 5.469], [7.378, 1.787, 23.166], [0.306, 2.988, 19.403], [2.125, 0.643, 23.586], [0.358, 7.901, 19.436], [3.877, 1.794, 23.166], [7.745, 1.382, 14.652], [9.168, 0.142, 18.366], [2.122, 5.897, 23.594], [0.374, 3.047, 21.587], [9.125, 8.337, 23.535], [5.58, 6.949, 19.656], [6.762, 6.285, 15.119], [3.808, 2.797, 19.463], [5.63, 0.643, 23.589], [0.45, 4.119, 17.788], [5.794, 4.246, 19.827], [5.651, 1.724, 19.702], [7.461, 2.886, 19.521], [2.048, 4.198, 19.89], [0.372, 5.572, 21.779], [3.873, 7.047, 23.163], [2.128, 0.228, 18.374], [9.126, 9.705, 22.057], [5.419, 5.5, 18.265], [7.442, 7.988, 19.442], [5.945, 0.406, 16.138], [6.524, 2.519, 15.714], [9.096, 6.979, 19.517], [9.123, 5.895, 23.596], [0.374, 1.79, 23.166], [5.626, 9.708, 22.061], [3.854, 4.186, 18.024], [5.625, 5.899, 23.593], [2.235, 9.469, 19.923], [9.113, 1.644, 19.661], [2.056, 1.691, 19.721], [7.377, 0.322, 21.768], [5.624, 3.085, 23.541], [9.126, 3.082, 23.549], [2.124, 9.711, 22.057], [2.122, 8.338, 23.529], [0.374, 8.298, 21.576], [7.376, 7.044, 23.166], [0.374, 0.325, 21.771], [9.124, 4.454, 22.074], [7.384, 3.045, 21.587], [5.621, 8.339, 23.535], [3.802, 9.45, 17.793], [3.876, 8.299, 21.577], [1.791, 5.248, 16.012], [2.0, 5.469, 18.069], [2.194, 6.896, 19.686], [1.549, 0.436, 15.36], [5.617, 0.294, 18.275], [7.42, 9.55, 18.006], [7.38, 8.294, 21.579], [3.874, 5.571, 21.78], [3.835, 1.393, 17.924], [3.878, 0.325, 21.773], [5.625, 4.459, 22.071], [2.127, 3.084, 23.541], [4.926, 3.133, 12.516], [9.049, 4.116, 19.907], [0.378, 9.483, 18.11], [0.373, 7.046, 23.163], [3.868, 6.684, 17.645], [3.84, 8.077, 19.388], [9.124, 0.638, 23.587], [9.084, 9.433, 19.965], [7.377, 5.571, 21.779], [2.122, 4.458, 22.07], [3.877, 3.047, 21.584], [10.264, 2.79, 15.409], [0.686, 6.97, 17.678], [0.129, 1.24, 16.053], [4.908, 8.124, 14.773], [9.932, 7.954, 15.996], [3.37, 6.462, 15.2], [0.172, 4.516, 15.769], [9.294, 0.005, 16.226], [2.024, 6.662, 13.031], [5.544, 9.477, 19.857], [6.733, 4.35, 16.874], [3.992, 10.069, 15.411], [7.298, 1.837, 17.701], [0.412, 1.433, 17.801], [9.283, 2.792, 13.43], [1.798, 0.817, 13.649], [7.618, 10.381, 15.558], [7.137, 6.654, 17.654]]}, "structure_after_r2SCAN": {"cell_angstrom": [10.5, 10.5, 29.0], "elements": "O O O O O Si Si O Si Si Si Si O O O O O O Si O O O Si O Si Si O Si Si O O O O O O Si O O O O Si O O O O Si Si Si O O O Si Si Si O O O O O O O Si O O O Si O O Si Si O O Hf Hf O Hf Hf O Hf O O O O O Hf O O O O Hf O O Hf Hf Hf Hf Hf O Hf O O Hf Hf O O O O O O O O Hf O O Hf O Hf O O O O O Hf O O Hf O O O O O Hf O O O O Hf O Hf O O O Hf O O O Al O Ca Ca Al O O O O Ca O O Ca Al Al O", "tags": "111000101010110100111100010011000101110011101011010100111101110001110000212121122211121111122121111122212111222222222221211111122122211121121222111111111111111111", "positions_angstrom": [[7.29, 0.456, 10.064], [1.403, 7.707, 10.098], [7.402, 8.671, 14.866], [3.056, 2.138, 5.526], [9.836, 2.84, 7.819], [6.588, 8.017, 8.775], [0.242, 6.297, 13.058], [6.633, 6.939, 7.571], [2.84, 8.248, 9.603], [5.746, 5.693, 7.083], [6.391, 3.614, 12.511], [9.728, 3.36, 6.264], [9.72, 9.97, 10.63], [2.448, 2.394, 13.388], [7.892, 8.933, 8.621], [4.533, 2.792, 15.035], [4.562, 0.267, 6.693], [6.863, 2.815, 7.759], [5.994, 6.476, 11.536], [10.331, 6.129, 11.432], [6.643, 4.972, 11.648], [6.433, 7.231, 10.174], [1.737, 2.535, 6.36], [1.404, 1.349, 7.436], [3.181, 6.99, 6.939], [0.94, 6.135, 10.252], [0.522, 5.616, 8.768], [4.098, 9.515, 7.56], [6.26, 7.656, 14.33], [2.027, 0.064, 10.954], [2.936, 9.624, 8.711], [5.341, 8.984, 8.449], [10.031, 4.957, 6.389], [0.252, 0.946, 12.604], [1.696, 6.51, 6.538], [0.454, 0.487, 11.056], [3.708, 8.662, 10.933], [4.39, 6.246, 11.623], [3.284, 7.019, 8.573], [5.412, 4.876, 8.445], [3.768, 3.201, 13.678], [0.383, 1.715, 9.976], [3.409, 4.795, 13.5], [1.871, 3.975, 7.128], [7.026, 3.729, 13.982], [6.883, 3.196, 6.164], [7.428, 5.628, 16.247], [2.991, 5.677, 12.164], [3.531, 8.483, 6.437], [8.978, 5.506, 15.952], [0.426, 2.668, 5.404], [3.494, 10.14, 11.592], [5.512, 3.273, 8.559], [0.095, 1.511, 8.391], [10.224, 7.55, 13.855], [-0.076, 4.854, 13.742], [2.178, 5.191, 10.839], [3.101, 10.247, 13.168], [6.562, 4.777, 6.034], [4.91, 0.459, 11.335], [7.135, 2.285, 11.835], [8.577, 10.16, 9.444], [9.449, 0.382, 8.293], [4.343, 6.039, 6.359], [8.344, 2.953, 5.556], [6.189, 1.362, 10.827], [5.524, 2.561, 9.97], [6.477, 7.428, 12.732], [0.892, 5.282, 7.229], [4.426, 1.811, 6.317], [4.299, 2.592, 7.74], [5.72, 2.302, 5.469], [7.178, 1.74, 22.948], [0.109, 2.944, 19.201], [1.925, 0.596, 23.367], [0.179, 7.875, 19.224], [3.677, 1.746, 22.947], [7.598, 1.308, 14.469], [8.948, 0.128, 18.182], [1.922, 5.85, 23.375], [0.174, 3.0, 21.369], [8.925, 8.289, 23.317], [5.385, 6.903, 19.467], [6.507, 6.193, 15.023], [3.621, 2.741, 19.248], [5.429, 0.596, 23.371], [0.251, 4.089, 17.584], [5.595, 4.204, 19.632], [5.479, 1.688, 19.47], [7.287, 2.875, 19.305], [1.846, 4.145, 19.677], [0.172, 5.525, 21.56], [3.672, 7.0, 22.945], [1.924, 0.186, 18.156], [8.925, 9.657, 21.838], [5.236, 5.464, 18.088], [7.26, 7.939, 19.237], [5.791, 0.367, 15.954], [6.431, 2.449, 15.588], [8.922, 6.947, 19.3], [8.922, 5.848, 23.378], [0.174, 1.742, 22.948], [5.426, 9.661, 21.842], [3.675, 4.151, 17.84], [5.424, 5.852, 23.374], [2.03, 9.422, 19.697], [8.915, 1.61, 19.504], [1.868, 1.642, 19.501], [7.177, 0.274, 21.55], [5.424, 3.038, 23.322], [8.926, 3.034, 23.33], [1.924, 9.663, 21.839], [1.921, 8.291, 23.311], [0.174, 8.251, 21.358], [7.175, 6.997, 22.947], [0.174, 0.278, 21.552], [8.924, 4.407, 21.856], [7.184, 2.997, 21.369], [5.421, 8.292, 23.317], [3.612, 9.399, 17.594], [3.675, 8.252, 21.359], [1.651, 5.184, 15.848], [1.82, 5.417, 17.898], [2.006, 6.844, 19.504], [1.437, 0.433, 15.297], [5.431, 0.235, 18.096], [7.23, 9.494, 17.789], [7.179, 8.246, 21.361], [3.674, 5.524, 21.562], [3.656, 1.339, 17.716], [3.678, 0.278, 21.555], [5.425, 4.412, 21.852], [1.926, 3.037, 23.322], [4.86, 3.104, 12.472], [8.859, 4.09, 19.685], [0.168, 9.45, 17.893], [0.173, 6.999, 22.944], [3.682, 6.649, 17.466], [3.64, 8.024, 19.188], [8.923, 0.591, 23.368], [8.881, 9.393, 19.752], [7.176, 5.524, 21.561], [1.922, 4.41, 21.851], [3.676, 3.0, 21.365], [10.112, 2.751, 15.25], [0.527, 6.936, 17.477], [-0.052, 1.198, 15.895], [4.753, 8.108, 14.653], [9.705, 7.934, 15.88], [3.184, 6.493, 15.112], [0.018, 4.478, 15.64], [9.133, -0.037, 16.039], [1.939, 6.647, 12.95], [5.348, 9.429, 19.65], [6.627, 4.265, 16.791], [3.837, 10.022, 15.326], [7.206, 1.735, 17.518], [0.189, 1.407, 17.635], [9.185, 2.78, 13.275], [1.734, 0.854, 13.606], [7.458, 10.318, 15.394], [6.969, 6.61, 17.488]]}, "run_times": ["melt and quench of 2 cells with the learned potential PET-MAD, 64 runs (162 atoms): 1,917 to 4,628 s each on 4 vCPUs (AMD EPYC, Intel Xeon).", "r²SCAN relaxation, 128 runs (162 atoms): 103 to 1,247 s each on 16 vCPUs (AMD EPYC, Intel Xeon).", "HSE06 single point, 4 runs (162 atoms): 404 to 486 s each on 16 vCPUs (AMD EPYC)."]}